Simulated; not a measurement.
{"formula": "InGa7N8", "space_group": "Cm", "property": "relaxed structure and formation energy", "method": {"name": "r²SCAN", "program": "dft", "known_error": "On compounds other than oxides and halides in our tests, it missed measured formation enthalpies by 0.06 eV per atom and volumes by 1.6% on average. Its competing phases and elements may have used one too. Put on one zero, their energies agreed within 0.13 meV per atom in nine of ten, but about one magnetic run in fifty ended in another state."}, "notes": ["A learned potential took the relaxation's first steps, and DFT finished it. No distortion of lower symmetry was looked for, except any that an order of spins or orbitals brings, so the crystal may be unstable against one.", "The hull is built from a list of measured and predicted phases of these elements, in the same method. Most of those were relaxed by a learned potential and then loosely by DFT, which in a few left the potential's cell as it was.", "A label such as Ga1 counts that element's sites, in the structure's order.", "The formation energy is relative to tetragonal In, α-Ga and N₂ molecules.", "Our list of phases has no other structure of this formula, so none was compared.", "The gap in r²SCAN is typically 20 to 30% too narrow, by our tests."], "caution": "Some of these results are doubtful; see the notes after them.", "values": {"formation_energy_eV_per_atom": -0.554, "energy_above_hull_meV_per_atom": 30, "cohesive_energy_eV_per_atom": 4.34, "band_gap_eV": 1.87, "density_g_per_cm3": 6.26, "volume_Å3_per_atom": 11.86, "magnetic_order": "none", "dimensions_of_bonding": 3, "is_polar": true, "nearest_neighbours_Å": {"Ga–N": 1.93, "In–N": 2.1}, "neighbours": {"In": "4 N (3 at 2.10 and 1 at 2.12 Å) [InN₄ tetrahedron]", "Ga1, Ga2, Ga3, Ga4 and Ga5": "4 N at 1.93 to 1.99 Å [GaN₄ tetrahedron, angles 104 to 113°]", "N1, N4 and N5": "3 Ga at 1.93 to 1.95 Å and 1 In at 2.10 to 2.12 Å", "N2, N3 and N6": "4 Ga at 1.97 to 1.99 Å"}, "shortest_distances_of_other_pairs_Å": {"Ga–Ga": 3.18, "In–Ga": 3.21}, "lowest_mixture_of_other_formulas": [{"formula": "GaN", "space_group": "P6_3mc", "share_of_atoms": 0.875, "formation_energy_eV_per_atom": -0.653, "structure_is_from": "the Materials Project"}, {"formula": "InN", "space_group": "P6_3mc", "share_of_atoms": 0.125, "formation_energy_eV_per_atom": -0.1, "structure_is_from": "the Materials Project"}], "energy_above_that_mixture_meV_per_atom": 30}, "structure": {"cell": {"a": 10.509, "b": 6.455, "c": 7.669, "beta": 133.15}, "sites": [["In", "2a", 0, 0, 0], ["Ga", "2a", 0.0865, 0, 0.6668], ["Ga", "2a", 0.501, 0, 0.0054], ["Ga", "2a", 0.578, 0, 0.6665], ["Ga", "4b", 0.2498, 0.2524, 0.5026], ["Ga", "4b", 0.3363, 0.2496, 0.1729], ["N", "2a", 0.2018, 0, 0.0009], ["N", "2a", 0.2747, 0, 0.6686], ["N", "2a", 0.69, 0, 0.0039], ["N", "2a", 0.7544, 0, 0.6489], ["N", "4b", 0.0246, 0.2636, 0.1807], ["N", "4b", 0.4376, 0.2522, 0.5038]], "relaxed_in": "r²SCAN", "before_relaxation": {"source": "an ordered model of a disordered alloy, made by putting other elements into a structure from the Materials Project or the Crystallography Open Database and relaxing it with the learned potential PET-OMat", "space_group": "Cm", "cell": {"a": 10.628, "b": 6.526, "c": 7.758, "beta": 133.19}, "sites": [["In", "2a", 0, 0, 0], ["Ga", "2a", 0.086, 0, 0.6664], ["Ga", "2a", 0.5006, 0, 0.0045], ["Ga", "2a", 0.5783, 0, 0.6662], ["Ga", "4b", 0.2497, 0.2522, 0.502], ["Ga", "4b", 0.3359, 0.2497, 0.172], ["N", "2a", 0.2013, 0, 0.0002], ["N", "2a", 0.2742, 0, 0.6679], ["N", "2a", 0.6895, 0, 0.0032], ["N", "2a", 0.7549, 0, 0.6489], ["N", "4b", 0.0244, 0.2634, 0.1799], ["N", "4b", 0.4373, 0.252, 0.5029]]}}, "notes_on_the_results": {"notes": ["Through its 4 N, In shares corners with 12 Ga. Through their 4 N, Ga1 and Ga3 each share corners with 1 In and 11 Ga (Ga–N–Ga 108 to 114°). Through their 4 N, Ga2, Ga4 and Ga5 each share corners with 2 In and 10 Ga (Ga–N–Ga 108 to 114°).", "No moments survive from a start with parallel spins.", "Whether the band gap is direct is left open, since the calculated cell is nearly 4 copies of a smaller one, whose bands it folds together."]}, "run_times": {"relaxation_and_ground_state": ["The learned potential PET-MAD, first guess at the structure, which DFT may not use (16 atoms): 9 s on 4 vCPUs (AMD EPYC).", "r²SCAN single point, 2 runs (16 atoms): 18 s (45 k-points, spin-polarised) and 28 s (192 k-points) on 4 vCPUs (AMD EPYC).", "r²SCAN relaxation (16 atoms, 45 k-points, 4 steps): 8 s on 16 vCPUs (AMD EPYC).", "r²SCAN single point with band energies (16 atoms, 45 k-points, bands at 78 k-points): 5 s on 16 vCPUs (AMD EPYC).", "r²SCAN single point with band energies (16 atoms, 45 k-points, bands at 5 k-points): 11 s on 4 vCPUs (AMD EPYC).", "Together these used 7.9 vCPU-minutes."]}}